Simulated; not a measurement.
{"formula": "Ba2TaVO6", "space_group": "I4/mmm", "property": "electric field gradients and quadrupole couplings", "method": {"name": "r²SCAN+U (U = 1 eV on V)", "program": "dft", "known_error": "In our tests on 74 crystals, none a known magnet or with a U, 83 quadrupole couplings lay typically 10% from the measured ones, but small ones can be far off, and in four salts with nearly degenerate d orbitals Fe's Mössbauer splittings were mostly 1.6 to 3 times too large."}, "notes": ["The gradients are for atoms at rest. Vzz is the tensor's principal value of largest size. A coupling is the size of eQVzz/h, for the isotope's tabulated quadrupole moment Q (Stone, IAEA, INDC(NDS)-0833, 2021). A site's number counts its element's sites in the structure's order.", "Spin–orbit coupling is left out, which can move the gradients at and beside Ta. In our tests it moved some heavy elements' by next to nothing, and Bi's in Bi₂Se₃ by over half.", "The gradients are those of the magnetic state, whose order, uneven filling of the orbitals or slight distortion can give a site a gradient or an asymmetry that the structure's symmetry forbids. Where it makes a site's atoms differ, the largest is given. An NQR line leaves out the hyperfine field of that order, which would split it.", "The remaining notes are on the crystal's structure and ground state.", "In our tests on oxides, the gap in r²SCAN with a U missed measured ones by 0.5 eV on average, and was about as often too wide as too narrow.", "r²SCAN+U can choose the wrong magnetic order, or give one to a crystal that really has none.", "With a U, an order of the d orbitals can distort a crystal far more than it really does."], "caution": "The crystal's structure or ground state is in some doubt; see the notes after the results.", "structure": {"cell": {"a": 5.687, "c": 8.227}, "sites": [["Ba", "4d", 0, 0.5, 0.25], ["Ta", "2a", 0, 0, 0], ["V", "2b", 0, 0, 0.5], ["O", "4e", 0, 0, 0.2422], ["O", "8h", 0.2492, 0.2492, 0]], "relaxed_in": "r²SCAN+U (U = 1 eV on V)", "starting_structure": "a calculated one from the Alexandria database"}, "values": {"sites": {"Ba": {"Vzz_1e21_V_per_m2": 1.23, "asymmetry": 0.0, "isotope": "137Ba", "quadrupole_coupling_size_MHz": 7.03, "highest_NQR_line_MHz": 3.52}, "Ta": {"Vzz_1e21_V_per_m2": -7.42, "asymmetry": 0.0, "isotope": "181Ta", "quadrupole_coupling_size_MHz": 569, "highest_NQR_line_MHz": 122}, "V": {"Vzz_1e21_V_per_m2": -7.6, "asymmetry": 0.0, "Vzz_axis": "along c (towards a neighbouring O)", "isotope": "51V", "quadrupole_coupling_size_MHz": 9.55, "highest_NQR_line_MHz": 2.05}, "O1": {"Vzz_1e21_V_per_m2": 2.8, "asymmetry": 0.0, "isotope": "17O", "quadrupole_coupling_size_MHz": 1.74, "highest_NQR_line_MHz": 0.521}, "O2": {"Vzz_1e21_V_per_m2": 2.85, "asymmetry": 0.72, "isotope": "17O", "quadrupole_coupling_size_MHz": 1.76, "highest_NQR_line_MHz": 0.489}}}, "ground_state": {"method": "r²SCAN+U", "program": "dft", "energy_above_hull_meV_per_atom": 0, "magnetic_order": "antiferromagnetic"}, "notes_on_the_results": {"notes": ["By Löwdin's projections, V's d orbitals hold 3.23 electrons, and dxy + dx²−y² − (dxz + dyz)/2 − dz² is −0.70, with z along the axis of Vzz. These counts move charge from anions to cations, so they compare only between sites with like neighbours, and to about 0.03 electron. A positive imbalance makes Vzz more positive, but uneven p orbitals, which aren't counted, often outweigh it.", "The remaining notes are on the crystal's structure and ground state.", "The crystal's relaxation began in space group Fm-3m with 10 atoms in the primitive cell, and didn't keep that symmetry.", "The lowest calculated mixture of competing phases rests on the fitted energy of V, with which that metal's compounds are usually off by 0.1 eV for each of its atoms, and seldom by over 0.3. Alloys and other metal-rich compounds of V are left out in r²SCAN+U, and one of them might lower the mixture.", "Against the structure on which the magnetic orders were first compared, the lowest one's relaxation strains the crystal by up to 1.6%.", "The electrons with a U may settle in several states, and this is the lowest that a search found in this cell."]}, "run_times": {"this_property": ["r²SCAN+U single point with electric field gradients (20 atoms, 216 k-points, spin-polarised): 18 s on 16 vCPUs (AMD EPYC).", "r²SCAN+U single point (20 atoms, 216 k-points, spin-polarised): 28 s on 16 vCPUs (AMD EPYC).", "Together these used 12 vCPU-minutes."]}}